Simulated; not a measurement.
{"formula": "Ca2Pd2Sb", "space_group": "C2/c", "property": "Mössbauer parameters", "of": {"nucleus": "121Sb"}, "method": {"name": "r²SCAN", "program": "dft", "known_error": "In our tests its isomer shifts missed 16 measured ones by 0.5 mm/s on average, and its quadrupole couplings missed 83 measured ones of various elements, three of them Sb's, by 10% in the median."}, "notes": ["The parameters are for atoms at rest. Velocities are for the γ ray of 37.13 keV. The coupling is eQVzz, for the ground level's tabulated quadrupole moment Q of −543 mb (Stone, IAEA, INDC(NDS)-0833, 2021).", "The isomer shift is against InSb, from the density at the nucleus by a straight line that is fitted to the measured shifts of 16 sites. In our tests that line put InSb itself at +0.47 mm/s, and not at zero. How well it ranks similar crystals hasn't been tested.", "Spin–orbit coupling is left out, which can move the gradients at and beside Sb. In our tests it moved some heavy elements' by next to nothing, and Bi's in Bi₂Se₃ by over half."], "values": {"sites": {"Sb": {"isomer_shift_mm_per_s": 1.62, "quadrupole_coupling_mm_per_s": -4.66, "Vzz_1e21_V_per_m2": 10.6, "asymmetry": 0.25, "Vzz_axis": "at 88° to its shortest bond (to Pd)"}}}, "structure": {"cell": {"a": 9.951, "b": 5.66, "c": 8.228, "beta": 103.85}, "sites": [["Ca", "8f", 0.1506, 0.1478, 0.1516], ["Pd", "8f", 0.1309, 0.3744, 0.4918], ["Sb", "4e", 0, 0.6754, 0.25]], "relaxed_in": "r²SCAN", "starting_structure": "a calculated one, made by putting other elements into a structure from the Materials Project or the Crystallography Open Database and relaxing it with the learned potential PET-OMat"}, "ground_state": {"method": "r²SCAN", "program": "dft", "energy_above_hull_meV_per_atom": 34, "magnetic_order": "none"}, "notes_on_the_results": {"notes": ["By Löwdin's projections, Sb's valence shell holds 1.55 s and 3.86 p electrons, of which the p orbital along the axis of Vzz holds 1.20 electrons, and the two across it 1.33 each on average. These counts move charge from anions to cations, so they compare only between sites with like neighbours, and to about 0.03 electron. In our tests an imbalance of under 0.2 electron followed the gradient poorly. In a few test crystals an s electron was worth about −19 mm/s of shift, and a p electron +1."]}, "run_times": {"this_property": ["r²SCAN single point with electric field gradients, 2 runs (10 atoms): 19 s (847 k-points) and 36 s (1,920 k-points) on 16 vCPUs (AMD EPYC).", "r²SCAN single point (10 atoms, 405 k-points): 18 s on 16 vCPUs (AMD EPYC).", "Together these used 19 vCPU-minutes."]}}